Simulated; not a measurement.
{"formula": "CeCBr", "space_group": "C2/m", "property": "electric field gradients and quadrupole couplings", "method": {"name": "r²SCAN+rVV10", "program": "dft", "known_error": "In our tests on 74 crystals, none a known magnet or with a U, 83 quadrupole couplings lay typically 10% from the measured ones, but small ones can be far off, and in four salts with nearly degenerate d orbitals Fe's Mössbauer splittings were mostly 1.6 to 3 times too large."}, "notes": ["The gradients are for atoms at rest. Vzz is the tensor's principal value of largest size. A coupling is the size of eQVzz/h, for the isotope's tabulated quadrupole moment Q (Stone, IAEA, INDC(NDS)-0833, 2021).", "Spin–orbit coupling is left out, which can move the gradients at and beside Ce. In our tests it moved some heavy elements' by next to nothing, and Bi's in Bi₂Se₃ by over half.", "The gradients are those of the magnetic state, whose order, uneven filling of the orbitals or slight distortion can give a site a gradient or an asymmetry that the structure's symmetry forbids. Where it makes a site's atoms differ, the largest is given. An NQR line leaves out the hyperfine field of that order, which would split it.", "The remaining notes are on the crystal's structure and ground state.", "r²SCAN leaves the 4f electron of trivalent Ce at the Fermi level, which can make an insulator a metal. A partly filled 4f shell has several states in r²SCAN, and a calculation can end in one that is up to 0.1 eV per atom above the lowest.", "Beside the open 4f shell of trivalent Ce, Eu or Yb, the gap in r²SCAN+rVV10 usually opens at the 4f levels, and was 4 to 8 times too narrow in our tests on five oxides.", "r²SCAN+rVV10 can choose the wrong magnetic order, or give one to a crystal that really has none."], "values": {"sites": {"Ce": {"Vzz_1e21_V_per_m2": null}, "C": {"Vzz_1e21_V_per_m2": -4.28, "asymmetry": 0.0}, "Br": {"Vzz_1e21_V_per_m2": 2.62, "asymmetry": 0.01, "Vzz_axis": "at 45° to its shortest bond (to Ce)", "isotope": "79Br", "quadrupole_coupling_size_MHz": 19.5, "highest_NQR_line_MHz": 9.77}}}, "structure": {"cell": {"a": 7.38, "b": 3.887, "c": 9.899, "beta": 93.68}, "sites": [["Ce", "4i", 0.1477, 0, 0.1475], ["C", "4i", 0.4215, 0, 0.0304], ["Br", "4i", 0.1683, 0, 0.6569]], "relaxed_in": "r²SCAN+rVV10", "starting_structure": "a calculated one, made by putting other elements into a structure from the Materials Project or the Crystallography Open Database and relaxing it with the learned potential PET-OMat"}, "ground_state": {"method": "r²SCAN+rVV10", "program": "dft", "energy_above_hull_meV_per_atom": 13, "magnetic_order": "antiferromagnetic"}, "notes_on_the_results": {"notes": ["In 10²¹ V/m², Vzz comes out as −11.2 (asymmetry 0.22) at Ce. That isn't given as a value, since the f shell may be partly filled, and this calculation can't be relied on for which of its orbitals are filled.", "By Löwdin's projections, Br's p orbital along the axis of Vzz holds 1.76 electrons, and the two across it 1.78 each on average. These counts move charge from anions to cations, so they compare only between sites with like neighbours, and to about 0.03 electron. In our tests an imbalance of under 0.2 electron followed the gradient poorly."]}, "run_times": {"this_property": ["r²SCAN+rVV10 single point with electric field gradients, 2 runs (6 atoms, spin-polarised): 15 min (1,536 k-points) and 24 min (2,904 k-points) on 16 vCPUs (Intel Xeon).", "r²SCAN+rVV10 single point (6 atoms, 676 k-points, spin-polarised): 6.3 min on 16 vCPUs (Intel Xeon).", "Together these used 12 vCPU-hours."]}}